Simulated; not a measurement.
{"formula": "Na2In2GeS6", "space_group": "Cc", "property": "relaxed structure and ground state", "method": {"name": "revPBE", "program": "dft", "in_general": "The crystal is relaxed with density functional theory in a plane-wave PAW code, using revPBE, a GGA functional, with spin. DFT starts from a learned potential's guess (PET-MAD or PET-OMat) where that lies near the starting structure, and from the starting structure too where the guess goes far. A few collinear magnetic orders are tried wherever a moment survives, and the relaxation keeps the starting symmetry unless such an order lowers it. All this is at 0 K, for perfectly ordered crystals, without zero-point energy, spin–orbit coupling, a Hubbard U or long-range dispersion forces."}, "structure": {"cell": {"a": 12.43, "b": 8.223, "c": 12.724, "beta": 107.99}, "sites": [["Na", "4a", 0, 0.0726, 0], ["Na", "4a", 0.2227, 0.2898, 0.6799], ["In", "4a", 0.0429, 0.4153, 0.3187], ["In", "4a", 0.3668, 0.0523, 0.0179], ["Ge", "4a", 0.2983, 0.2118, 0.2609], ["S", "4a", 0.0242, 0.2818, 0.4883], ["S", "4a", 0.2269, 0.0005, 0.8269], ["S", "4a", 0.2269, 0.2226, 0.0771], ["S", "4a", 0.2517, 0.444, 0.3334], ["S", "4a", 0.4246, 0.1966, 0.636], ["S", "4a", 0.4885, 0.2152, 0.3126]], "relaxed_in": "revPBE", "starting_structure": "a measured one from the Crystallography Open Database", "before_relaxation": {"space_group": "Cc", "cell": {"a": 12.165, "b": 7.821, "c": 12.236, "beta": 108.66}, "sites": [["Na", "4a", 0, 0.0716, 0], ["Na", "4a", 0.2191, 0.316, 0.6571], ["In", "4a", 0.0347, 0.4207, 0.3075], ["In", "4a", 0.3517, 0.0651, 0.0025], ["Ge", "4a", 0.2895, 0.2224, 0.2519], ["S", "4a", 0.0154, 0.2778, 0.4767], ["S", "4a", 0.2127, 0.0024, 0.807], ["S", "4a", 0.2176, 0.2513, 0.0634], ["S", "4a", 0.2451, 0.4546, 0.3344], ["S", "4a", 0.4148, 0.1922, 0.6213], ["S", "4a", 0.4804, 0.2276, 0.3013]]}}, "values": {"volume_Å3_per_atom": 28.11, "density_g_per_cm3": 2.9, "formation_energy_eV_per_atom": -0.739, "band_gap_eV": 2.26, "least_direct_gap_eV": 2.26, "magnetic_order": "none"}, "measured": ["Measured at an unlisted temperature: a = 12.165 Å, b = 7.821 Å, c = 12.236 Å and β = 108.66° (Yohannan and Vidyasagar, Journal of Solid State Chemistry, 2016; COD 1561503). The relaxed volume is 12.2% larger. In the measured cell, the relaxed fractional coordinates put every atom within 0.27 Å of its measured place."], "notes_on_the_results": {"notes": ["Relaxed Na₂In₂GeS₆: space group Cc, 22 atoms in the primitive cell, 28.11 Å³ per atom, 2.90 g/cm³", "Neighbours: Na1 has 5 S at 2.91 to 3.16 Å [distorted NaS₅ trigonal bipyramid]. Na2 has 4 S (1 at 2.84, 2 at 2.88 and 1 at 3.02 Å) [NaS₄, with angles of 94 to 119°]. In1 and In2 have 4 S at 2.50 to 2.55 Å [InS₄ tetrahedron, angles 93 to 117°]. Ge has 4 S at 2.23 to 2.27 Å [GeS₄ tetrahedron, angles 104 to 114°]. S1 and S5 have 2 In at 2.50 to 2.51 Å (100 to 103° apart) and 2 Na at 2.84 to 2.94 Å. S2, S3 and S6 have 1 Ge at 2.23 to 2.25 Å, 1 In at 2.52 to 2.55 Å (Ge–S–In 102 to 105°) and 1 Na at 2.92 to 3.02 Å. S4 has 1 Ge at 2.27 Å, 1 In at 2.55 Å (Ge–S–In 106°) and 2 Na at 2.88 and 3.16 Å. The shortest In–Ge distance is 3.69 Å, Na–Ge 3.74 Å and In–In 3.84 Å.", "DFT ends in this structure both from the starting structure and from a learned potential's guess.", "Formation energy: −0.739 eV per atom, from bcc Na (space group Im-3m), tetragonal In (space group I4/mmm), Ge (space group Fd-3m) and orthorhombic S₈ (space group Fddd).", "Magnetism: no moments survive from a start with parallel spins.", "Band gap (revPBE): 2.26 eV, direct, at Γ."]}, "run_times": {"this_calculation": ["The learned potential PET-MAD, first guess at the structure, which DFT may not use (22 atoms): 15 s on 4 vCPUs (AMD EPYC).", "revPBE single point, 2 runs (22 atoms, 24 k-points, spin-polarised): 31 to 33 s each on 4 vCPUs (AMD EPYC).", "revPBE single point (22 atoms, 75 k-points): 10 s on 16 vCPUs (AMD EPYC).", "revPBE relaxation (22 atoms, 24 k-points, 8 steps): 13 s on 16 vCPUs (AMD EPYC).", "revPBE relaxation (22 atoms, 15 k-points, 6 steps): 29 s on 4 vCPUs (AMD EPYC).", "revPBE single point with band energies (22 atoms, 18 k-points, bands at 50 k-points): 12 s on 16 vCPUs (AMD EPYC).", "revPBE single point with band energies (22 atoms, 18 k-points, bands at 5 k-points): 19 s on 4 vCPUs (AMD EPYC).", "Together these used 18 vCPU-minutes."]}}